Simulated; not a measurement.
{"formula": "K3SmTb2S6", "space_group": "C2/m", "property": "electric field gradients and quadrupole couplings", "method": {"name": "r²SCAN+rVV10", "program": "our DFT code", "known_error": "In our tests on 74 crystals, 83 quadrupole couplings of various elements lay typically 10% from the measured ones, and within 25% four times in five, though small ones can be far off."}, "notes": ["The gradients are for atoms at rest. Vzz is the tensor's principal value of largest size. A coupling is the size of eQVzz/h, for the isotope's tabulated quadrupole moment Q (Stone, IAEA, INDC(NDS)-0833, 2021). A site's number counts its element's sites in the structure's order.", "Any hyperfine field from the 4f moments of Sm and Tb is left out.", "The remaining notes are on the crystal's structure and ground state.", "Sm and Tb are calculated as trivalent, with their 4f electrons held in the core, so those moments and levels are left out. Their PAW files are pslibrary's, regenerated with an added f projector that was set by agreement with VASP.", "Sm's empty 4f level may really lie below the conduction band, and narrow the gap.", "The gap in r²SCAN+rVV10 is usually too narrow, unless a real 4f level lies inside it."], "values": {"sites": {"K1": {"Vzz_1e21_V_per_m2": -1.73, "asymmetry": 0.02, "Vzz_axis": "at 42° to its shortest bond (to S)", "isotope": "39K", "quadrupole_coupling_size_MHz": 2.52, "highest_NQR_line_MHz": 1.26}, "K2": {"Vzz_1e21_V_per_m2": -1.71, "asymmetry": 0.02, "Vzz_axis": "at 46° to its shortest bond (to S)", "isotope": "39K", "quadrupole_coupling_size_MHz": 2.5, "highest_NQR_line_MHz": 1.25}, "Sm": {"Vzz_1e21_V_per_m2": null}, "Tb": {"Vzz_1e21_V_per_m2": null}, "S1": {"Vzz_1e21_V_per_m2": -0.23, "asymmetry": 0.09, "isotope": "33S", "quadrupole_coupling_size_MHz": 0.392, "highest_NQR_line_MHz": 0.196}, "S2": {"Vzz_1e21_V_per_m2": -0.22, "asymmetry": 0.1, "isotope": "33S", "quadrupole_coupling_size_MHz": 0.376, "highest_NQR_line_MHz": 0.188}}}, "structure": {"cell": {"a": 7.034, "b": 12.186, "c": 7.642, "beta": 107.88}, "sites": [["K", "2a", 0, 0, 0], ["K", "4g", 0, 0.334, 0], ["Sm", "2d", 0, 0.5, 0.5], ["Tb", "4h", 0, 0.1668, 0.5], ["S", "4i", 0.2312, 0, 0.7061], ["S", "8j", 0.2375, 0.3312, 0.7062]], "relaxed_in": "r²SCAN+rVV10", "starting_structure": "a calculated one from the Alexandria database"}, "ground_state": {"method": "r²SCAN+rVV10", "program": "our DFT code", "energy_above_hull_meV_per_atom": 1, "magnetic_order_without_4f_moments": "none"}, "notes_on_the_results": {"notes": ["In 10²¹ V/m², Vzz comes out as +4.59 (asymmetry 0.00) at Sm and +3.63 (asymmetry 0.00) at Tb. That isn't given as a value, since the 4f electrons are frozen as a round shell, which leaves out their own gradient."]}, "run_times": {"this_property": ["Our DFT code, r²SCAN+rVV10 single point with electric field gradients (12 atoms, 135 k-points): 10 s on 16 vCPUs (Intel Xeon)."]}}